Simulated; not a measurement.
{"material": "amorphous SiO₂/largely crystalline HfO₂ with an oxide layer of 75% Ag and 25% C", "family": "dipole layers between amorphous silica and largely crystalline hafnia", "design": {"dopant": "C", "codopant": "Ag", "share": 75}, "added_cations_1e14_per_cm2": {"Ag": 5.44, "C": 1.81}, "method": "Learned potentials made this structure. NEP89 quenched the two films, and PET-MAD relaxed them, and then, with every mass set to 25 u, melted the middle of the stack at 5000 K, held it at 3200 K for 4.5 ps, cooled it to 1400 K in 9 ps and then to 100 K, and relaxed it. r²SCAN in our DFT code at 500 eV (PAW, Γ point, dipole correction) then relaxed it for up to 12 steps, towards 0.12 eV/Å. Atoms tagged 0 stayed where the potentials put them, and those tagged 2 moved as one body. The undoped stacks' and crystalline oxides' values were calculated beforehand in our DFT code, with the same PAW files. A threshold shift is the vacuum step of a blank, which is the same stack with a layer of HfO₂, less this stack's. In trials with C alone, no chain of bonds joined the silica to the hafnia in 12 of 16 cells. The shift of such a cell is that of two separate faces with the oxide between them, and not of a bonded gate stack. About half of the carbon was free CO₂.", "check_against_measurements": {"summary": "This method missed its check against measured shifts twice. At first, against the stack with no layer, only three of La, Al, Y, Mg and Sc had the right sign, where four were asked. The blank was brought in after that, and Ti, Ta, Sr and three lanthanides were tried, the last with Y standing in for them in the melt. Differences between layers were then 0.32 V off (root mean square), where 0.25 was allowed and predicting no change gives 0.44. Against the blank, ten of the 11 shifts were too negative, and two of the three measured as positive weren't reproduced. The most negative shift was about twice the largest reported for it, and for the four new elements with negative measured shifts, differences were no better than predicting none. So the check supports a large change's direction, and not its size. Most measured doses are unknown, and two values are inferred from abstracts. The other elements, and the gap, thickness and energy, are unchecked.", "properties": {"threshold shift": {"bar": "missed, with differences between layers 0.32 V off, where 0.25 was allowed and predicting no change gives 0.44, and two of three measured positive shifts not reproduced", "least_change_taken_as_resolved": "0.75 V"}}}, "limits": "There is no silicon channel, gate metal or fixed charge, and the layer was put at the interface by hand. The potentials have no explicit long-range electrostatics. PET-MAD's energies favour large dipoles more than r²SCAN's do, so it probably exaggerates differences between layers. The slab's free faces can set its gap. The melt's height is fixed by an assumed volume for each oxide, which the added thickness mostly repeats.", "zero_of_the_shifts": "The blank only adds HfO₂ to HfO₂, which should shift nothing, yet its vacuum step lies 0.26 ± 0.05 V from that of the stack with no layer, for an unknown cause. So the zero of these shifts is unsure by about that much, and those from the blank were mostly more negative than the measured ones.", "cells": 125, "threshold_shift_V": {"mean": -0.906, "standard_error": 0.093}, "added_thickness_angstrom": {"mean": 2.365, "standard_error": 0.027}, "slab_gap_r2SCAN_plus_HSE06_opening_eV": {"mean": 3.303, "standard_error": 0.056}, "energy_per_cation_from_crystalline_oxide_eV": {"mean": -0.076, "standard_error": 0.034}, "single_cells_shifts_V": [0.19, -1.29, -2.23, -2.41, -3.11, -1.06, -1.39, -3.61, -0.81, 0.48, -0.58, -2.16, -0.31, -1.2, -0.71, -2.19, -0.72, -1.17, -0.25, -3.28, 1.72, -0.99, -1.7, -0.64, -0.79, -0.95, -3.1, -1.01, -0.31, -0.27, -0.06, -1.32, -1.23, -0.37, 0.17, -2.03, -1.91, -0.2, -0.97, -1.33, -0.78, 1.15, 0.13, -0.76, 0.74, -1.63, 1.74, 0.36, -0.9, -1.8, -1.17, 0.22, -0.76, 0.94, -0.8, -3.04, -1.38, -0.34, -0.95, -1.16, -0.3, -2.05, 0.07, -0.31, 0.05, 0.98, -2.56, -1.59, -0.68, -2.11, -0.74, 1.44, -1.27, -1.6, -1.85, -1.4, -1.28, -0.19, -0.7, -0.24, -1.84, -0.67, -0.68, -0.92, -2.01, -0.97, 0.45, 0.7, -0.93, 0.0, 0.58, -0.09, -0.66, 0.88, -0.47, -0.66, -2.28, 0.11, -1.24, -1.13, -0.52, -1.55, -0.42, -2.62, -2.27, -0.26, -1.04, -0.59, 0.11, -2.34, -1.88, 0.07, -0.3, -0.22, -1.27, -1.24, -1.03, -1.61, -0.85, -1.59, 0.32, -2.08, -2.39, -2.46, -1.74], "report": "Means over 125 cells, each ± its standard error. Learned potentials melted, quenched and relaxed them, and r²SCAN relaxed their middles further.\nLeft out: 2 because an atom of the melt reached an outer face; 1 because the gap was under 0.2 eV.\nThreshold shift from the blank: −0.91 ± 0.09 V. Single cells scatter by 1.04 V, with quartiles of −1.59, −0.90 and −0.26 V.\nThat is a dipole of −0.33 ± 0.03 D for each added cation, counted positive where the hafnia's side is positive.\nFrom the stack with no layer, the shift would be −0.63 ± 0.10 V. The check against measurements didn't settle which zero is better.\nFormal ionic charges on the same atoms, with no electronic screening, would give −1.74 ± 0.33 V from the blank.\nIn 4 of the cells, HSE06 at fixed atoms moves the shift by −0.09 ± 0.04 V. That isn't included.\nNo measured shift was compared for Ag.\nNo measured shift was compared for C.\nAg: effective coordination number 2.9, with Ag–O bonds of 2.27 Å. Of its oxygens, 37% also bind Si and 61% Hf. Its depths have a standard deviation of 2.0 Å.\nC: effective coordination number 2.6, with C–O bonds of 1.24 Å. Of its oxygens, 7% also bind Si and 44% Hf. Its depths have a standard deviation of 1.6 Å.\nAgainst the stack with no layer, Si–O–Si bridges change by +1.3 ± 0.2 a cell, and oxygens on just one Si by −2.5 ± 0.4. Against the blank, whose HfO₂ itself opens about two bridges, they change by +3.4 ± 0.2 and −6.7 ± 0.3.\nThickness added to the stack with no layer: +2.37 ± 0.03 Å. The melt was held 2.42 Å taller, by an assumed 33.4 Å³ for each added cation with its oxygen, so this thickness mostly repeats an input.\nGap of the whole slab: 3.30 ± 0.06 eV, against 5.09 in the blank. It is r²SCAN's mean of 2.20 eV, plus the 1.10 eV that HSE06 adds in 4 of the cells.\nIn r²SCAN the highest filled state lies 50% on Ag, 47% on O, with 5% in the two unmelted outer layers. In r²SCAN the lowest empty state lies 48% on Ag, 42% on O, 5% on Hf, with 6% in the two unmelted outer layers. A state's shares are as our DFT code divides it among the atoms, and another division would give other shares.\nEnergy to take in a cation from Ag₂O (space group 224, relaxed in r²SCAN in VASP) and CO₂ (space group 205, relaxed in r²SCAN in VASP): −0.08 ± 0.03 eV. It includes what the fast quench leaves in the glass.\nIn trials with C alone, no chain of bonds joined the silica to the hafnia in 12 of 16 cells. The shift of such a cell is that of two separate faces with the oxide between them, and not of a bonded gate stack. About half of the carbon was free CO₂.\nr²SCAN's root mean square force on the melted atoms was 0.25 eV/Å before it relaxed them. The largest force left in a cell has a median of 0.12 eV/Å, and is at most 2.49.", "run_times": ["melt and quench of 2 cells with the learned potential PET-MAD, 64 runs (159 atoms): 2,135 to 7,452 s each on 4 vCPUs (AMD EPYC, Intel Xeon).", "r²SCAN relaxation in our DFT code, 126 runs (159 atoms): 114 to 886 s each on 16 vCPUs (AMD EPYC, Intel Xeon).", "HSE06 single point in our DFT code, 4 runs (159 atoms): 567 to 666 s each on 16 vCPUs (AMD EPYC, Intel Xeon)."]}